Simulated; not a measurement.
{"material": "amorphous SiO₂/largely crystalline HfO₂ with an oxide layer of 50% La and 50% Ra", "family": "dipole layers between amorphous silica and largely crystalline hafnia", "design": {"dopant": "La", "codopant": "Ra", "share": 50}, "added_cations_1e14_per_cm2": {"La": 3.63, "Ra": 3.63}, "method": "Learned potentials made this structure. NEP89 quenched the two films, and PET-MAD relaxed them, and then, with every mass set to 25 u, melted the middle of the stack at 5000 K, held it at 3200 K for 4.5 ps, cooled it to 1400 K in 9 ps and then to 100 K, and relaxed it. r²SCAN at 500 eV (PAW, Γ point, dipole correction) then relaxed it for up to 12 steps, towards 0.12 eV/Å. Atoms tagged 0 stayed where the potentials put them, and those tagged 2 moved as one body. The undoped stacks' and crystalline oxides' values were calculated beforehand in the DFT code, with the same PAW files. A threshold shift is the vacuum step of a blank, which is the same stack with a layer of HfO₂, less this stack's.", "check_against_measurements": "This method missed its check: for six elements, differences between mean shifts were 0.32 V off, where 0.25 was allowed and predicting no change gives 0.44. That supports a large change's direction, and not its size. The other quantities are unchecked. No measured shift was compared for Ra.", "limits": "There is no silicon channel, gate metal or fixed charge, and the layer was put at the interface by hand. The potentials have no explicit long-range electrostatics. PET-MAD's energies favour large dipoles more than r²SCAN's do, so it probably exaggerates differences between layers. The slab's free faces can set its gap. The melt's height is fixed by an assumed volume for each oxide, which the added thickness mostly repeats.", "note": "This is one small glass. Its step scatters from glass to glass by 0.6 to 1.2 V, depending on the layer, so only the mean of many is a prediction. A state's shares are as the DFT code divides it among the atoms, and another division would give other shares.", "zero_of_the_shifts": "The blank only adds HfO₂ to HfO₂, which should shift nothing, yet its vacuum step lies 0.26 ± 0.05 V from that of the stack with no layer, for an unknown cause. So the zero of these shifts is unsure by about that much, and those from the blank were mostly more negative than the measured ones.", "threshold_shift_of_all_cells_V": {"mean": -1.103, "standard_error": 0.084, "cells": 127, "mean_from_the_stack_with_no_layer": -0.842}, "r2SCAN": {"vacuum_step_hafnia_less_silica_eV": -0.594, "slab_gap_eV": 4.259, "highest_filled_state_shares": {"Si": 0.05, "O": 0.94, "Hf": 0.0, "La": 0.0, "Ra": 0.01}, "lowest_empty_state_shares": {"Si": 0.01, "O": 0.45, "Hf": 0.48, "La": 0.05, "Ra": 0.01}, "threshold_shift_V": -1.259, "largest_force_left_eV_per_angstrom": 0.1, "dopants": {"La": {"effective_coordination_number": 4.33, "oxygen_bond_angstrom": 2.381, "share_of_its_oxygens_on_Si": 0.5, "share_of_its_oxygens_on_Hf": 0.5}, "Ra": {"effective_coordination_number": 6.88, "oxygen_bond_angstrom": 2.845, "share_of_its_oxygens_on_Si": 0.28, "share_of_its_oxygens_on_Hf": 0.76}}, "Si_O_Si_bridges": 42, "oxygens_on_one_Si": 12, "O_O_bonds": 0}, "structure_from_the_learned_potentials": {"cell_angstrom": [10.5, 10.5, 30.0], "elements": "Si Si Si O O O O O Si O O O O O O O O O Si O Si O O O Si O O O O O Si O Si O O Si Si O Si Si Si O O O Si O O O Si O O Si O Si Si O O O O O O O O Si O O O Si Si O Si Si Hf O O Hf Hf O Hf O O O O O O Hf O Hf O Hf Hf O O Hf Hf O O O O Hf O O Hf O O O O Hf Hf Hf O Hf O O O O O Hf O O O O O Hf O Hf Hf O Hf O O O Hf O Hf O O O O O Hf O O O La O La O Ra O O O Ra O Ra O Ra O O La O La", "tags": "101000110010010110110100101010110101100011110110011011010001100101011000122122212221121222221212122211121121112211112121112121221111222221211121111111111111111111", "positions_angstrom": [[5.813, 6.098, 12.669], [5.356, 6.507, 6.019], [4.912, 1.193, 9.676], [4.18, 5.397, 5.858], [1.628, 4.806, 5.786], [1.114, 8.47, 7.953], [3.832, 5.068, 10.388], [4.064, 1.922, 14.236], [8.049, 5.33, 6.23], [6.78, 2.412, 8.683], [5.63, 9.282, 12.34], [6.089, 2.103, 6.167], [2.906, 4.525, 8.082], [3.109, 3.38, 12.305], [0.042, 10.028, 6.154], [7.444, 2.706, 11.428], [6.037, 5.954, 14.241], [6.75, 5.894, 5.425], [2.805, 5.598, 9.281], [7.101, 6.741, 11.919], [1.043, 8.726, 6.361], [5.234, 8.151, 10.046], [2.514, 9.02, 5.801], [9.442, 9.755, 8.487], [0.172, 1.707, 9.669], [4.476, 9.098, 7.705], [4.444, 6.976, 12.317], [7.927, 3.803, 6.739], [3.8, 0.222, 10.322], [8.487, 1.21, 6.936], [0.163, 4.682, 10.664], [1.267, 0.754, 10.361], [0.017, 8.71, 9.111], [10.443, 5.123, 12.185], [3.513, 2.834, 6.145], [2.754, 2.181, 13.33], [7.502, 1.877, 10.116], [0.571, 7.324, 5.7], [4.574, 1.642, 6.518], [4.758, 7.742, 8.539], [4.21, 1.214, 15.709], [9.076, 1.395, 9.93], [4.75, 2.607, 10.44], [3.364, 10.314, 15.702], [0.358, 5.767, 6.139], [0.556, 3.169, 10.246], [0.6, 8.902, 10.584], [5.62, 6.753, 7.601], [9.351, 6.058, 8.665], [1.377, 5.698, 10.104], [9.262, 4.95, 9.825], [4.083, 9.208, 6.124], [5.522, 4.544, 12.169], [0.247, 2.167, 15.173], [9.804, 0.37, 7.358], [9.466, 7.468, 9.433], [4.896, 7.964, 5.4], [0.142, 5.61, 7.76], [4.504, 1.344, 8.123], [6.414, 0.563, 10.13], [10.365, 3.338, 16.204], [0.369, 1.413, 8.063], [4.37, 0.25, 5.7], [4.326, 3.864, 11.326], [9.456, 5.36, 5.404], [2.924, 8.924, 11.656], [3.315, 7.041, 8.705], [2.441, 10.488, 11.172], [4.526, 8.429, 11.561], [8.207, 6.273, 7.551], [3.06, 4.377, 6.459], [7.349, 2.369, 7.147], [9.515, 10.077, 14.858], [9.932, 5.059, 24.544], [6.436, 7.866, 24.6], [8.734, 9.868, 20.622], [1.186, 9.017, 24.168], [9.934, 10.309, 24.545], [8.183, 3.766, 24.173], [4.173, 3.304, 19.581], [1.184, 7.547, 22.778], [1.182, 5.023, 22.586], [2.933, 5.059, 24.54], [9.647, 5.934, 16.092], [7.324, 3.829, 16.286], [2.934, 1.183, 23.07], [4.89, 6.239, 18.904], [8.186, 9.016, 24.173], [6.431, 2.616, 24.6], [6.433, 1.18, 23.075], [1.184, 3.767, 24.168], [8.182, 2.296, 22.786], [2.016, 6.822, 14.181], [2.935, 6.433, 23.07], [8.124, 5.407, 20.353], [4.692, 10.272, 22.587], [2.461, 8.008, 17.287], [2.935, 7.869, 24.595], [4.689, 5.023, 22.588], [4.684, 3.767, 24.17], [2.992, 5.72, 20.65], [5.026, 10.221, 19.011], [1.873, 9.707, 20.412], [8.185, 7.546, 22.784], [8.274, 0.355, 18.856], [9.263, 9.046, 13.172], [8.183, 5.02, 22.59], [8.859, 4.517, 17.182], [1.781, 9.804, 16.776], [5.477, 8.201, 19.451], [4.687, 7.547, 22.782], [9.932, 1.181, 23.073], [0.32, 8.845, 15.726], [7.946, 5.884, 18.413], [3.256, 8.324, 19.936], [6.368, 6.39, 20.95], [8.183, 10.271, 22.59], [6.672, 10.499, 17.528], [6.433, 5.057, 24.547], [9.536, 1.281, 20.908], [9.529, 1.603, 14.244], [5.753, 0.815, 15.959], [1.182, 10.272, 22.586], [7.899, 2.194, 19.848], [9.937, 7.868, 24.596], [4.799, 1.396, 20.031], [4.688, 9.017, 24.171], [1.182, 2.296, 22.779], [2.782, 6.544, 18.635], [7.279, 8.655, 20.091], [6.523, 1.121, 20.995], [9.795, 6.168, 20.935], [6.435, 6.43, 23.074], [4.685, 2.298, 22.781], [9.933, 6.432, 23.072], [6.434, 10.307, 24.549], [2.935, 10.31, 24.539], [6.726, 3.823, 20.424], [2.932, 2.619, 24.594], [3.446, 5.479, 16.931], [4.874, 4.96, 20.54], [2.943, 0.947, 20.875], [9.934, 2.618, 24.598], [10.463, 9.016, 20.344], [5.211, 3.91, 17.27], [6.111, 8.511, 17.592], [1.424, 5.342, 15.762], [0.611, 0.802, 15.932], [8.086, 3.953, 13.467], [1.518, 2.739, 14.276], [8.13, 9.874, 16.194], [1.575, 10.443, 18.626], [4.558, 7.753, 15.318], [9.097, 3.691, 19.182], [1.204, 3.657, 20.139], [2.364, 0.778, 12.611], [9.489, 7.864, 17.865], [6.301, 1.933, 18.497], [1.065, 5.652, 18.283], [0.803, 7.42, 12.517], [3.692, 2.272, 16.799], [7.684, 8.866, 11.423]]}, "structure_after_r2SCAN": {"cell_angstrom": [10.5, 10.5, 30.0], "elements": "Si Si Si O O O O O Si O O O O O O O O O Si O Si O O O Si O O O O O Si O Si O O Si Si O Si Si Si O O O Si O O O Si O O Si O Si Si O O O O O O O O Si O O O Si Si O Si Si Hf O O Hf Hf O Hf O O O O O O Hf O Hf O Hf Hf O O Hf Hf O O O O Hf O O Hf O O O O Hf Hf Hf O Hf O O O O O Hf O O O O O Hf O Hf Hf O Hf O O O Hf O Hf O O O O O Hf O O O La O La O Ra O O O Ra O Ra O Ra O O La O La", "tags": "101000110010010110110100101010110101100011110110011011010001100101011000122122212221121222221212122211121121112211112121112121221111222221211121111111111111111111", "positions_angstrom": [[5.946, 6.097, 12.563], [5.356, 6.507, 6.019], [4.955, 1.201, 9.663], [4.18, 5.397, 5.858], [1.628, 4.806, 5.786], [1.114, 8.47, 7.953], [3.898, 5.083, 10.35], [4.273, 1.803, 14.045], [8.049, 5.33, 6.23], [6.78, 2.412, 8.683], [5.651, 9.291, 12.326], [6.089, 2.103, 6.167], [2.906, 4.525, 8.082], [3.203, 3.375, 12.253], [0.042, 10.028, 6.154], [7.493, 2.687, 11.418], [6.265, 5.963, 14.118], [6.75, 5.894, 5.425], [2.83, 5.595, 9.282], [7.172, 6.76, 11.74], [1.043, 8.726, 6.361], [5.251, 8.165, 10.024], [2.514, 9.02, 5.801], [9.442, 9.755, 8.487], [0.203, 1.7, 9.674], [4.476, 9.098, 7.705], [4.55, 6.96, 12.284], [7.927, 3.803, 6.739], [3.847, 0.232, 10.308], [8.487, 1.21, 6.936], [0.204, 4.688, 10.66], [1.3, 0.713, 10.31], [0.017, 8.71, 9.111], [10.512, 5.15, 12.173], [3.513, 2.834, 6.145], [2.913, 2.139, 13.247], [7.537, 1.876, 10.107], [0.571, 7.324, 5.7], [4.574, 1.642, 6.518], [4.758, 7.742, 8.539], [4.417, 1.092, 15.521], [9.106, 1.386, 9.91], [4.813, 2.622, 10.395], [3.467, 10.256, 15.521], [0.358, 5.767, 6.139], [0.583, 3.155, 10.27], [0.604, 8.876, 10.577], [5.62, 6.753, 7.601], [9.351, 6.058, 8.665], [1.404, 5.675, 10.066], [9.3, 4.943, 9.816], [4.083, 9.208, 6.124], [5.622, 4.548, 12.096], [0.447, 2.111, 15.099], [9.804, 0.37, 7.358], [9.452, 7.478, 9.395], [4.896, 7.964, 5.4], [0.142, 5.61, 7.76], [4.504, 1.344, 8.123], [6.454, 0.554, 10.094], [10.648, 3.225, 16.197], [0.369, 1.413, 8.063], [4.37, 0.25, 5.7], [4.412, 3.884, 11.282], [9.456, 5.36, 5.404], [2.968, 8.908, 11.608], [3.315, 7.041, 8.705], [2.484, 10.465, 11.13], [4.566, 8.418, 11.554], [8.207, 6.273, 7.551], [3.06, 4.377, 6.459], [7.349, 2.369, 7.147], [9.633, 10.136, 14.618], [10.218, 4.793, 24.347], [6.722, 7.6, 24.403], [8.995, 9.658, 20.408], [1.472, 8.751, 23.972], [10.22, 10.043, 24.348], [8.469, 3.5, 23.976], [4.409, 3.154, 19.402], [1.47, 7.281, 22.581], [1.468, 4.757, 22.389], [3.219, 4.793, 24.343], [9.879, 5.775, 15.853], [7.611, 3.708, 16.183], [3.22, 0.917, 22.873], [5.128, 6.086, 18.724], [8.472, 8.75, 23.976], [6.717, 2.35, 24.404], [6.719, 0.914, 22.878], [1.469, 3.501, 23.971], [8.468, 2.029, 22.59], [2.208, 6.74, 14.049], [3.221, 6.167, 22.873], [8.416, 5.184, 20.166], [4.978, 10.006, 22.39], [2.436, 7.814, 17.064], [3.221, 7.603, 24.398], [4.975, 4.757, 22.391], [4.97, 3.501, 23.974], [3.267, 5.584, 20.505], [5.278, 10.065, 18.827], [2.1, 9.553, 20.124], [8.471, 7.28, 22.587], [8.514, 0.144, 18.656], [9.233, 9.133, 12.964], [8.469, 4.754, 22.393], [9.157, 4.411, 17.056], [1.889, 9.639, 16.488], [5.743, 8.035, 19.236], [4.972, 7.281, 22.585], [10.218, 0.915, 22.876], [0.481, 8.788, 15.209], [8.22, 5.762, 18.263], [3.471, 8.183, 19.65], [6.655, 6.158, 20.775], [8.469, 10.005, 22.394], [6.882, 10.366, 17.34], [6.719, 4.791, 24.35], [9.804, 1.06, 20.709], [9.733, 1.679, 14.111], [5.91, 0.534, 15.736], [1.468, 10.006, 22.389], [8.163, 1.99, 19.647], [10.223, 7.602, 24.399], [5.065, 1.257, 19.837], [4.974, 8.751, 23.974], [1.468, 2.03, 22.582], [2.986, 6.391, 18.426], [7.521, 8.457, 19.928], [6.791, 0.918, 20.797], [10.084, 5.92, 20.767], [6.721, 6.164, 22.877], [4.97, 2.031, 22.584], [10.219, 6.166, 22.875], [6.72, 10.041, 24.352], [3.221, 10.043, 24.342], [6.966, 3.606, 20.22], [3.218, 2.353, 24.397], [3.726, 5.426, 16.72], [5.121, 4.801, 20.348], [3.223, 0.738, 20.666], [10.22, 2.352, 24.401], [10.711, 8.809, 20.079], [5.488, 3.859, 17.104], [6.404, 8.35, 17.409], [1.694, 5.206, 15.6], [0.727, 0.702, 15.801], [8.237, 4.029, 13.431], [1.75, 2.695, 14.268], [8.351, 9.834, 16.008], [1.776, 10.277, 18.35], [4.748, 7.746, 15.167], [9.348, 3.518, 19.043], [1.447, 3.447, 20.016], [2.389, 0.767, 12.557], [9.603, 7.814, 17.53], [6.555, 1.766, 18.292], [1.34, 5.404, 18.09], [0.801, 7.474, 12.641], [4.013, 2.198, 16.601], [7.681, 8.913, 11.284]]}, "run_times": ["melt and quench of 2 cells with the learned potential PET-MAD, 64 runs (162 atoms): 2,928 to 5,736 s each on 4 vCPUs (AMD EPYC, Intel Xeon).", "r²SCAN relaxation, 128 runs (162 atoms): 255 to 2,929 s each on 16 vCPUs (AMD EPYC, Intel Xeon).", "HSE06 single point, 4 runs (162 atoms): 498 to 577 s each on 16 vCPUs (AMD EPYC)."]}